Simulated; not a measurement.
{"formula": "TlAtCl4", "space_group": "Fddd", "property": "spin–orbit splittings at the band edges", "method": {"name": "r²SCAN with spin–orbit coupling", "program": "dft", "known_error": "In our tests on 11 semiconductors with no atom heavier than tellurium, r²SCAN's split-off energies were typically 5% under the measured ones (in Carrier and Wei, arXiv:cond-mat/0403409), while its gaps are usually too narrow, and its spin splittings have had only one test against measurement (Sakano et al., arXiv:1205.3005)."}, "notes": ["The bands, and so the gap, were made self-consistent with spin–orbit coupling, with no atom moved.", "The crystal has an inversion, which with time reversal keeps every level twofold, so no band's spins are split.", "Coordinates of k are in the reciprocal axes of the conventional cell.", "The remaining notes are on the crystal's structure and ground state.", "Nearly all the compounds of At from which the hull is built are copies of like elements' compounds, so a missing competing phase is likelier than usual.", "Spin–orbit coupling, left out unless a result names it, is strong in At. In our r²SCAN tests it raised four astatides' formation energies by 0.2 eV per At atom, lowered KAtF₄'s by as much, and narrowed the astatides' gaps by up to 0.9 eV.", "Without spin–orbit coupling, the gap in r²SCAN+rVV10 of a halide of Tl or Pb is typically about 10% too narrow."], "structure": {"origin_choice": 2, "cell": {"a": 9.023, "b": 12.372, "c": 14.005}, "sites": [["Tl", "8a", 0.125, 0.125, 0.125], ["At", "8b", 0.125, 0.125, 0.625], ["Cl", "32h", 0.0769, 0.3598, 0.0057]], "relaxed_in": "r²SCAN+rVV10", "starting_structure": "a guess, made by putting other elements into another crystal's structure, with its cell estimated from like compounds, by learned potentials and a fit to DFT's volumes"}, "values": {"r²SCAN_gap_without_the_coupling_eV": 1.91, "r²SCAN_gap_with_the_coupling_eV": 2.04, "valence_top_at": "near k = (0, 0.5, 0)", "conduction_bottom_at": "near k = (0, 0.27, 1)", "valence_spin_splitting_meV": 0, "valence_spin_splitting_coefficient_α_eV_Å": 0, "conduction_spin_splitting_meV": 0, "conduction_spin_splitting_coefficient_α_eV_Å": 0}, "ground_state": {"method": "r²SCAN+rVV10", "program": "dft", "energy_above_hull_meV_per_atom": 0, "magnetic_order": "none"}, "notes_on_the_results": {"notes": ["Without the coupling, neither edge is a threefold level that lies clear of the other bands, so no split-off energy is given."]}, "run_times": {"this_property": ["r²SCAN single point, 2 runs (12 atoms): 13 s (3×3×3 k-mesh) and 34 s (105 k-points) on 4 vCPUs (Intel Xeon).", "r²SCAN single point with band energies (12 atoms, 3×3×3 k-mesh, bands at 65 k-points): 10 s on 16 vCPUs (Intel Xeon).", "r²SCAN single point with band energies, 2 runs (12 atoms, 3×3×3 k-mesh): 23 s (bands at 17 k-points) and 32 s (bands at 30 k-points) on 4 vCPUs (Intel Xeon).", "r²SCAN+SOC single point with band energies (12 atoms, 3×3×3 k-mesh, with a search for the band edges over many further k-points): 6.1 min on 16 vCPUs (Intel Xeon).", "Together these used 1.8 vCPU-hours."]}}